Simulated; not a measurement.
{"formula": "Mn3B7O13Br", "space_group": "F-43c", "property": "band gap", "method": {"name": "HSE06, without phonons or spin–orbit coupling", "program": "dft"}, "notes": ["Excitations within a partly filled d shell can absorb light far below this gap.", "The remaining notes are on the crystal's structure and ground state.", "A real form can lie above another if it is made at high pressure or temperature. DFT can also misrank two forms, as r²SCAN puts rutile above anatase, and hcp Co above bcc.", "r²SCAN+U can choose the wrong magnetic order, or give one to a crystal that really has none."], "structure": {"cell": {"a": 12.272}, "sites": [["Mn", "24c", 0, 0.25, 0.25], ["B", "24d", 0.25, 0, 0], ["B", "32e", 0.0796, 0.0796, 0.0796], ["O", "8a", 0, 0, 0], ["O", "96h", 0.0219, 0.0943, 0.1799], ["Br", "8b", 0.25, 0.25, 0.25]], "relaxed_in": "r²SCAN+U (U = 1.7 eV on Mn)", "starting_structure": "a calculated one from the Materials Project"}, "values": {"band_gap_eV": 5.43, "gap_type": "indirect", "valence_top_at": "X", "conduction_bottom_at": "Γ", "least_direct_gap_eV": 5.49, "least_direct_gap_at": "Γ", "sizes_of_the_largest_moments_within_atomic_spheres_μB": {"Mn": 4.22}}, "ground_state": {"method": "r²SCAN+U", "program": "dft", "energy_above_hull_meV_per_atom": 8, "band_gap_eV": 4.41, "magnetic_order": "antiferromagnetic"}, "notes_on_the_results": {"notes": ["The remaining notes are on the crystal's structure and ground state.", "The crystal lies 8 meV per atom above another structure of this formula, one from the Materials Project in space group Pca2_1."], "on_the_method": {"known_error": "We have no test on such salts of divalent manganese, and in our tests on ten ionic halides without moments, to which it gave 4 to 6 eV, HSE06 was 1.1 to 2.6 eV narrower than the measured band gap."}}, "run_times": {"this_property": ["HSE06 single point with band energies (48 atoms, 16 k-points, bands at 2 k-points, spin-polarised): 70 s on 16 vCPUs (AMD EPYC)."]}}